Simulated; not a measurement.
{"series": "The Σ9 (11 11 -1)/(-1-11)[1-10] asymmetric tilt boundary in fcc crystals", "what_changes": "the crystal", "about": "These values are gathered from the members' own records, and the series may have further members that aren't given here. A pair of members is compared in the methods that have both. The methods disagree on it if two put it in opposite orders, each by more than any stated margin, and it's otherwise too close to tell if one is within that margin. Signs are counted likewise. A percentage is null where the mean size is within the margin. Agreement between methods doesn't show that they're right.", "quantities": [{"quantity": "the boundary's energy, in J/m²", "methods_and_checks": ["DFT at 0 K in the DFT code, on the lowest form that a search with potentials found, but for any that was set aside. r²SCAN relaxed it, and PBEsol and RPBE are single points, scaled to their own bulk volumes. The parted faces keep the boundary's repeat, with no larger reconstruction, and may keep part of the boundary. This sort missed its lab check, of clean boundaries in metals. The median of three of our higher-energy boundaries stood for a polycrystal. The energies were measured hot, and ours are at 0 K. Works of separation are unchecked."], "members": [{"member": "Al", "r²SCAN": 0.612, "PBEsol": 0.536, "RPBE": 0.468}, {"member": "Cu", "r²SCAN": 0.891, "PBEsol": 0.933, "RPBE": 0.722}, {"member": "Ir", "r²SCAN": 1.504, "PBEsol": 1.637, "RPBE": 1.372}, {"member": "Rh", "r²SCAN": 1.311, "PBEsol": 1.461, "RPBE": 1.182}], "agreement": {"margin": 0.02, "all methods": {"on_each_member's_sign": {"agree": 4, "disagree": 0}, "on_each_pair's_order": {"agree": 6, "disagree": 0}}, "PBEsol against r²SCAN": {"on_each_member's_sign": {"agree": 4, "disagree": 0}, "on_each_pair's_order": {"agree": 6, "disagree": 0}, "mean_difference": 0.0623, "mean_absolute_difference_as_percent_of_the_mean_size": 9.3, "mean_absolute_difference_in_changes_between_members_as_percent_of_their_mean_size": 24.8}, "RPBE against r²SCAN": {"on_each_member's_sign": {"agree": 4, "disagree": 0}, "on_each_pair's_order": {"agree": 6, "disagree": 0}, "mean_difference": -0.143, "mean_absolute_difference_as_percent_of_the_mean_size": 13.3, "mean_absolute_difference_in_changes_between_members_as_percent_of_their_mean_size": 4.3}}}, {"quantity": "the work of separation, in J/m²", "methods_and_checks": ["DFT at 0 K in the DFT code, on the lowest form that a search with potentials found, but for any that was set aside. r²SCAN relaxed it, and PBEsol and RPBE are single points, scaled to their own bulk volumes. The parted faces keep the boundary's repeat, with no larger reconstruction, and may keep part of the boundary. This sort missed its lab check, of clean boundaries in metals. The median of three of our higher-energy boundaries stood for a polycrystal. The energies were measured hot, and ours are at 0 K. Works of separation are unchecked."], "members": [{"member": "Al", "r²SCAN": 1.44, "PBEsol": 1.59, "RPBE": 1.19}, {"member": "Cu", "r²SCAN": 2.54, "PBEsol": 2.66, "RPBE": 1.75}, {"member": "Ir", "r²SCAN": 4.24, "PBEsol": 4.5, "RPBE": 3.42}, {"member": "Rh", "r²SCAN": 3.58, "PBEsol": 3.87, "RPBE": 2.79}], "agreement": {"margin": 0.04, "all methods": {"on_each_member's_sign": {"agree": 4, "disagree": 0}, "on_each_pair's_order": {"agree": 6, "disagree": 0}}, "PBEsol against r²SCAN": {"on_each_member's_sign": {"agree": 4, "disagree": 0}, "on_each_pair's_order": {"agree": 6, "disagree": 0}, "mean_difference": 0.205, "mean_absolute_difference_as_percent_of_the_mean_size": 6.9, "mean_absolute_difference_in_changes_between_members_as_percent_of_their_mean_size": 6.6}, "RPBE against r²SCAN": {"on_each_member's_sign": {"agree": 4, "disagree": 0}, "on_each_pair's_order": {"agree": 6, "disagree": 0}, "mean_difference": -0.663, "mean_absolute_difference_as_percent_of_the_mean_size": 22.5, "mean_absolute_difference_in_changes_between_members_as_percent_of_their_mean_size": 18.1}}}, {"quantity": "the excess volume, in Å³/Å²", "methods_and_checks": ["DFT at 0 K in the DFT code, on the lowest form that a search with potentials found, but for any that was set aside. r²SCAN relaxed it, and PBEsol and RPBE are single points, scaled to their own bulk volumes. The parted faces keep the boundary's repeat, with no larger reconstruction, and may keep part of the boundary. This sort missed its lab check, of clean boundaries in metals. The median of three of our higher-energy boundaries stood for a polycrystal. The energies were measured hot, and ours are at 0 K. Works of separation are unchecked."], "members": [{"member": "Al", "r²SCAN": 0.43}, {"member": "Cu", "r²SCAN": 0.27}, {"member": "Ir", "r²SCAN": 0.32}, {"member": "Rh", "r²SCAN": 0.29}]}]}